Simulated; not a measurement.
{"formula": "SrCdBiF", "space_group": "P4/nmm", "property": "band gap", "method": {"name": "HSE06, without phonons or spin–orbit coupling, but for the values that name the coupling", "program": "dft", "known_error": "In our tests on 56 compounds of Tl, Pb or Bi, HSE06 without spin–orbit coupling missed the measured gap by 0.5 eV on average, and was usually too wide."}, "notes": ["The change that spin–orbit coupling makes to the gap is from HSE06 made self-consistent with it.", "The gap with the coupling is the one to compare with measurement.", "In our tests on 16 gaps under 4 eV, HSE06 with the coupling was 0.2 eV narrower than measured on average, and it can be 1 eV narrower in an ionic crystal.", "The remaining notes are on the crystal's structure and ground state.", "The ground state's two gaps alone don't show whether spin–orbit coupling has inverted the bands."], "caution": "Some of these results are doubtful; see the notes after them.", "structure": {"origin_choice": 2, "cell": {"a": 4.501, "c": 9.521}, "sites": [["Sr", "2c", 0.25, 0.25, 0.3746], ["Cd", "2a", 0.75, 0.25, 0], ["Bi", "2c", 0.25, 0.25, 0.7956], ["F", "2b", 0.75, 0.25, 0.5]], "relaxed_in": "r²SCAN+rVV10", "starting_structure": "a calculated one from the Alexandria database"}, "values": {"band_gap_eV": 1.02, "gap_type": "indirect, but nearly direct", "valence_top_at": "Z", "conduction_bottom_at": "Γ", "least_direct_gap_eV": 1.04, "least_direct_gap_at": "Γ", "band_gap_with_spin_orbit_eV": 0.4, "least_direct_gap_with_spin_orbit_eV": 0.43}, "ground_state": {"method": "r²SCAN+rVV10", "program": "dft", "energy_above_hull_meV_per_atom": 12, "band_gap_eV": 0.88, "band_gap_with_spin_orbit_eV": 0.34, "magnetic_order": "none"}, "notes_on_the_results": {"notes": ["In so narrow a gap the coupling may have inverted the bands, which this calculation doesn't check."]}, "run_times": {"this_property": ["HSE06 single point with band energies (8 atoms, 72 k-points, bands at 2 k-points): 29 s on 16 vCPUs (Intel Xeon).", "HSE06+SOC single point (8 atoms, 72 k-points): 2.2 min on 16 vCPUs (Intel Xeon).", "Together these used 44 vCPU-minutes."]}}